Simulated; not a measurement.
{"formula": "ScGa3Al2", "space_group": "Cmmm", "property": "relaxed structure and formation energy", "method": {"name": "r²SCAN", "program": "dft", "known_error": "On alloys and other crystals with few anions or none in our tests, it missed measured formation enthalpies by 0.05 eV per atom and volumes by 1.5% on average. Its competing phases and elements may have used any of our builds. Put on one zero, their energies agreed within 0.13 meV per atom in nine of ten, but about one magnetic run in fifty ended in another state."}, "notes": ["A learned potential took the relaxation's first steps, and DFT finished it. No distortion of lower symmetry was looked for, except any that an order of spins or orbitals brings, so the crystal may be unstable against one.", "The hull is built from a list of measured and predicted phases of these elements, in the same method. Most of those were relaxed by a learned potential and then loosely by DFT, which in a few left the potential's cell as it was.", "In our tests the cohesive energies of 22 transition metals missed by 0.4 eV per atom on average, and a compound carries its elements' errors in proportion.", "The states at the Fermi level are averaged over about 0.1 eV.", "A label such as Ga1 counts that element's sites, in the structure's order.", "The formation energy is relative to hcp Sc (ferromagnetic in r²SCAN, unlike the real metal; the moments lower that metal by about 40 meV per Sc atom), α-Ga and fcc Al.", "Our list of phases has no other structure of this formula, so none was compared."], "structure": {"cell": {"a": 4.171, "b": 12.067, "c": 4.007}, "sites": [["Sc", "2a", 0, 0, 0], ["Ga", "2c", 0.5, 0, 0.5], ["Ga", "4j", 0, 0.1701, 0.5], ["Al", "4i", 0, 0.3265, 0]], "relaxed_in": "r²SCAN", "before_relaxation": {"source": "a calculated one from the Alexandria database", "space_group": "Cmmm", "cell": {"a": 4.155, "b": 12.282, "c": 4.067}, "sites": [["Sc", "2a", 0, 0, 0], ["Ga", "2c", 0.5, 0, 0.5], ["Ga", "4j", 0, 0.1697, 0.5], ["Al", "4i", 0, 0.3283, 0]]}}, "values": {"formation_energy_eV_per_atom": -0.262, "energy_above_hull_meV_per_atom": 80, "cohesive_energy_eV_per_atom": 3.55, "band_gap_eV": 0.0, "states_at_fermi_level_per_eV_per_atom": 0.31, "unenhanced_sommerfeld_coefficient_mJ_per_K2_per_mol_of_atoms": 0.72, "density_g_per_cm3": 5.07, "volume_Å3_per_atom": 16.81, "magnetic_order": "none", "dimensions_of_bonding": 3, "is_polar": false, "nearest_neighbours_Å": {"Ga–Al": 2.75, "Sc–Ga": 2.87}, "neighbours": {"Sc": "8 Ga (4 at 2.87 and 4 at 2.89 Å) and 4 Al at 2.95 Å [cuboctahedron]", "Ga1": "4 Sc at 2.89 Å, 4 Al at 2.90 Å and 4 Ga at 2.93 Å [cuboctahedron]", "Ga2": "6 Al (2 at 2.75 and 4 at 2.89 Å), 4 Ga (2 at 2.84 and 2 at 2.93 Å) and 2 Sc at 2.87 Å [cuboctahedron]", "Al": "8 Ga (2 at 2.75, 4 at 2.89 and 2 at 2.90 Å), 2 Al at 2.79 Å and 2 Sc at 2.95 Å [cuboctahedron]"}, "lowest_mixture_of_other_formulas": [{"formula": "ScGa3", "space_group": "Pm-3m", "share_of_atoms": 0.667, "formation_energy_eV_per_atom": -0.513, "structure_is_from": "the Materials Project"}, {"formula": "Al", "share_of_atoms": 0.333}], "energy_above_that_mixture_meV_per_atom": 80}, "notes_on_the_results": {"notes": ["No lower state came from starting with parallel or opposed spins."]}, "run_times": {"relaxation_and_ground_state": ["The learned potential PET-MAD, first guess at the structure, which DFT may not use (6 atoms): 11 s on 4 vCPUs (Intel Xeon).", "r²SCAN single point, 7 runs: from 8 s (6 atoms, 120 k-points, spin-polarised) to 15 s (6 atoms, 864 k-points) on 4 vCPUs (AMD EPYC), summing to 77 s.", "r²SCAN single point, 2 runs (12 atoms, 144 k-points, spin-polarised, light settings): 5 to 6 s each on 16 vCPUs (AMD EPYC).", "r²SCAN relaxation (6 atoms, 378 k-points, 7 steps): 19 s on 4 vCPUs (AMD EPYC).", "r²SCAN relaxation (6 atoms, 864 k-points, 6 steps): 11 s on 16 vCPUs (AMD EPYC).", "r²SCAN single point with band energies (6 atoms, 480 k-points, bands at 358 k-points): 6 s on 16 vCPUs (AMD EPYC).", "Together these used 15 vCPU-minutes."]}}